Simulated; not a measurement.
{"formula": "C13H7Cl2FO2", "space_group": "P2_1", "property": "relaxed structure and formation energy", "method": {"name": "r²SCAN+rVV10", "program": "dft", "known_error": "On molecular and organic crystals with hydrogen in our tests, none with a Hubbard U, it put 14 formation energies 0.1 eV per atom below their measured enthalpies, and made volumes 5% too small, on average. Its competing phases and elements may have used any of our builds. Put on one zero, their energies agreed within 0.13 meV per atom in nine of ten, but about one magnetic run in fifty ended in another state."}, "notes": ["A learned potential took the relaxation's first steps, and DFT finished it. No distortion of lower symmetry was looked for, except any that an order of spins or orbitals brings, so the crystal may be unstable against one.", "The hull is built from a list of measured and predicted phases of these elements, in the same method. Most of those were relaxed by a learned potential and then loosely by DFT, which in a few left the potential's cell as it was.", "The formation energy leaves out zero-point energy, which matters with so much hydrogen.", "The cohesive energy is relative to free atoms, and not to free molecules.", "An organic compound can lie far above the hull and still keep, since its bonds change only over high barriers.", "The groups are judged by their atoms' distances, and leave out bonds to metals.", "A label such as C1 counts that element's sites, in the structure's order.", "The formation energy is relative to graphite, H₂ molecules, O₂ molecules, Cl₂ molecules and F₂ molecules.", "Our list of phases has no other structure of this formula, so none was compared.", "In a crystal of molecules, the gap in r²SCAN+rVV10 was typically 35 to 45% narrower than by G₀W₀ in our tests."], "structure": {"cell": {"a": 12.045, "b": 3.777, "c": 12.661, "beta": 104.29}, "sites": [["C", "2a", 0.0591, 0, 0.2862], ["C", "2a", 0.1097, 0.665, 0.1284], ["C", "2a", 0.1349, 0.4736, 0.6063], ["C", "2a", 0.1364, 0.5505, 0.7137], ["C", "2a", 0.1397, 0.855, 0.226], ["C", "2a", 0.189, 0.5649, 0.0716], ["C", "2a", 0.2267, 0.5809, 0.5659], ["C", "2a", 0.2267, 0.7302, 0.7812], ["C", "2a", 0.2563, 0.9291, 0.2679], ["C", "2a", 0.3031, 0.6483, 0.116], ["C", "2a", 0.3179, 0.7573, 0.6339], ["C", "2a", 0.3194, 0.8335, 0.7414], ["C", "2a", 0.3384, 0.8271, 0.2147], ["H", "2a", 0.0651, 0.3269, 0.5547], ["H", "2a", 0.1612, 0.4186, -0.0038], ["H", "2a", 0.2271, 0.5216, 0.4825], ["H", "2a", 0.2243, 0.7907, 0.8642], ["H", "2a", 0.2812, 0.0739, 0.344], ["H", "2a", 0.3904, 0.9758, 0.793], ["H", "2a", 0.428, 0.887, 0.2487], ["O", "2a", 0.0516, 0.4254, 0.762], ["O", "2a", 0.089, 0.1784, 0.3674], ["Cl", "2a", 0.4036, 0.515, 0.0474], ["Cl", "2a", 0.432, 0.8909, 0.5816], ["F", "2a", -0.0011, 0.0643, 0.9139]], "relaxed_in": "r²SCAN+rVV10", "before_relaxation": {"source": "a measured one from the Crystallography Open Database", "space_group": "P2_1", "cell": {"a": 11.962, "b": 3.883, "c": 13.154, "beta": 104.98}, "sites": [["C", "2a", 0.0586, 0, 0.287], ["C", "2a", 0.1098, 0.6901, 0.1321], ["C", "2a", 0.1345, 0.4503, 0.6051], ["C", "2a", 0.1375, 0.5245, 0.7084], ["C", "2a", 0.1406, 0.8688, 0.2268], ["C", "2a", 0.1899, 0.5963, 0.0769], ["C", "2a", 0.225, 0.5577, 0.5654], ["C", "2a", 0.2301, 0.697, 0.7739], ["C", "2a", 0.2589, 0.9439, 0.2684], ["C", "2a", 0.305, 0.6795, 0.1204], ["C", "2a", 0.3178, 0.7286, 0.631], ["C", "2a", 0.3223, 0.7988, 0.735], ["C", "2a", 0.3413, 0.8492, 0.2158], ["H", "2a", 0.0712, 0.3272, 0.5619], ["H", "2a", 0.1664, 0.4789, 0.0115], ["H", "2a", 0.2236, 0.5148, 0.494], ["H", "2a", 0.2303, 0.745, 0.8448], ["H", "2a", 0.2829, 0.0618, 0.3337], ["H", "2a", 0.387, 0.9142, 0.7789], ["H", "2a", 0.4208, 0.9, 0.2448], ["O", "2a", 0.052, 0.4036, 0.7564], ["O", "2a", 0.0882, 0.1825, 0.3627], ["Cl", "2a", 0.4057, 0.5602, 0.0526], ["Cl", "2a", 0.4321, 0.8647, 0.5799], ["F", "2a", 0.0006, 0.0952, 0.9107]]}}, "values": {"formation_energy_eV_per_atom": -0.241, "energy_above_hull_meV_per_atom": 281, "cohesive_energy_eV_per_atom": 5.27, "band_gap_eV": 2.93, "gap_is_direct": true, "least_direct_gap_eV": 2.93, "density_g_per_cm3": 1.7, "volume_Å3_per_atom": 11.16, "magnetic_order": "none", "covalent_groups_of_non_metals_per_formula_unit": {"C13H7Cl2FO2": 1}, "dimensions_of_bonding": 0, "is_polar": true, "nearest_neighbours_Å": {"C–H": 1.08, "C–O": 1.21, "C–F": 1.34, "C–C": 1.38, "C–Cl": 1.73}, "neighbours": {"C1": "2 O at 1.21 and 1.35 Å and 1 C at 1.48 Å", "C2": "1 F at 1.34 Å and 2 C at 1.38 and 1.40 Å", "C3, C6, C7, C8, C9, C12 and C13": "1 H at 1.08 Å and 2 C at 1.38 to 1.40 Å (C–C–C 118 to 122°)", "C4": "2 C at 1.38 and 1.39 Å and 1 O at 1.40 Å", "C5": "3 C (2 at 1.40 and 1 at 1.48 Å)", "C10 and C11": "2 C at 1.39 Å (122° apart) and 1 Cl at 1.73 to 1.74 Å", "H1, H2, H3, H4, H5, H6 and H7": "1 C at 1.08 Å", "O1": "2 C at 1.35 and 1.40 Å (119° apart)", "O2": "1 C at 1.21 Å", "Cl1 and Cl2": "1 C at 1.73 to 1.74 Å", "F": "1 C at 1.34 Å"}, "lowest_mixture_of_other_formulas": [{"formula": "C", "share_of_atoms": 0.52}, {"formula": "(H3O)Cl", "space_group": "R3m", "share_of_atoms": 0.4, "formation_energy_eV_per_atom": -0.969, "structure_is_from": "the Materials Project"}, {"formula": "HF", "space_group": "Cmc2_1", "share_of_atoms": 0.08, "formation_energy_eV_per_atom": -1.678, "structure_is_from": "our own calculations"}], "energy_above_that_mixture_meV_per_atom": 281}, "measured": ["Measured at 150 K: a = 11.962 Å, b = 3.883 Å, c = 13.154 Å and β = 104.98° (Saha and Desiraju, Journal of the American Chemical Society, 2017; COD 4125698). The relaxed volume is 5.4% smaller. In the measured cell, the relaxed fractional coordinates put every atom but H within 0.19 Å of its measured place, and every H within 0.34 Å. A measured place of H is often rough, above all where it was found with X-rays, which hardly see H and put it too near the atom that it is bonded to."], "notes_on_the_results": {"notes": ["Its volume ends 5% smaller than in the measured structure from which it began. The calculation leaves out thermal and zero-point expansion.", "The strongest bonds, judged by their lengths, form separate C₁₃H₇O₂Cl₂F groups, and the shortest contact between those is H–O at 2.32 Å. Between atoms other than H it is F–F at 2.88 Å.", "No moments survive from a start with parallel spins.", "The band gap is direct, at the zone-boundary point k = (0.5, 0, −0.5). The valence bands are as high at the zone-boundary point k = (0.5, 0, 0), to within 0.01 eV. Here k is in the reciprocal axes of the conventional cell."]}, "run_times": {"relaxation_and_ground_state": ["The learned potential PET-MAD, first guess at the structure, which DFT may not use (50 atoms): 22 s on 4 vCPUs (Intel Xeon).", "r²SCAN+rVV10 single point (50 atoms, 18 k-points, spin-polarised): 17 s on 16 vCPUs (AMD EPYC).", "r²SCAN+rVV10 relaxation, 2 runs (50 atoms): 23 s (72 k-points, 2 steps) and 43 s (18 k-points, 16 steps) on 16 vCPUs (AMD EPYC).", "r²SCAN+rVV10 single point with band energies, 2 runs (50 atoms, 18 k-points): 13 s (bands at 23 k-points) and 37 s (bands at 73 k-points) on 16 vCPUs (AMD EPYC).", "Together these used 37 vCPU-minutes."]}}